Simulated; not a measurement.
{"formula": "Li4Ca3Si2N6", "space_group": "C2/m", "property": "spin–orbit splittings at the band edges", "method": {"name": "r²SCAN with spin–orbit coupling", "program": "dft", "known_error": "In our tests on 11 semiconductors with no atom heavier than tellurium, r²SCAN's split-off energies were typically 5% under the measured ones (in Carrier and Wei, arXiv:cond-mat/0403409), while its gaps are usually too narrow, and its spin splittings have had only one test against measurement (Sakano et al., arXiv:1205.3005)."}, "notes": ["The bands, and so the gap, were made self-consistent with spin–orbit coupling, with no atom moved.", "The crystal has an inversion, which with time reversal keeps every level twofold, so no band's spins are split.", "Coordinates of k are in the reciprocal axes of the conventional cell.", "The remaining notes are on the crystal's structure and ground state.", "The gap in r²SCAN is typically 20 to 30% too narrow, by our tests."], "structure": {"cell": {"a": 5.775, "b": 9.679, "c": 5.958, "beta": 90.55}, "sites": [["Li", "8j", 0.1394, 0.3244, 0.8744], ["Ca", "2a", 0, 0, 0], ["Ca", "4h", 0, 0.1855, 0.5], ["Si", "4i", 0.3818, 0, 0.6693], ["N", "4i", 0.3071, 0, 0.3676], ["N", "8j", 0.2146, 0.3506, 0.2093]], "relaxed_in": "r²SCAN", "starting_structure": "a calculated one from the Materials Project"}, "values": {"r²SCAN_gap_without_the_coupling_eV": 2.77, "r²SCAN_gap_with_the_coupling_eV": 2.77, "valence_top_at": "near k = (0.28, 1, 0.42)", "conduction_bottom_at": "zone-boundary point k = (0, 1, 0)", "valence_spin_splitting_meV": 0, "valence_spin_splitting_coefficient_α_eV_Å": 0, "conduction_spin_splitting_meV": 0, "conduction_spin_splitting_coefficient_α_eV_Å": 0}, "ground_state": {"method": "r²SCAN", "program": "dft", "energy_above_hull_meV_per_atom": 0, "magnetic_order": "none"}, "notes_on_the_results": {"notes": ["Without the coupling, neither edge is a threefold level that lies clear of the other bands, so no split-off energy is given."]}, "run_times": {"this_property": ["r²SCAN+SOC single point with band energies (15 atoms, 60 k-points, with a search for the band edges over many further k-points): 14 s on 16 vCPUs (AMD EPYC)."]}}